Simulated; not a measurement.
{"formula": "Sc2Co4Ga3", "space_group": "C2/m", "property": "relaxed structure and formation energy", "method": {"name": "r²SCAN", "program": "dft", "known_error": "On magnetic metals in our tests, it missed measured formation enthalpies by 0.08 eV per atom and volumes by 2% on average. Its competing phases and elements may have used any of our builds. Put on one zero, their energies agreed within 0.13 meV per atom in nine of ten, but about one magnetic run in fifty ended in another state."}, "notes": ["A learned potential took the relaxation's first steps, and DFT finished it. No distortion of lower symmetry was looked for, except any that an order of spins or orbitals brings, so the crystal may be unstable against one.", "The hull is built from a list of measured and predicted phases of these elements, in the same method. Most of those were relaxed by a learned potential and then loosely by DFT, which in a few left the potential's cell as it was.", "In our tests the cohesive energies of 22 transition metals missed by 0.4 eV per atom on average, and a compound carries its elements' errors in proportion.", "The states at the Fermi level are averaged over about 0.1 eV.", "A label such as Co1 counts that element's sites, in the structure's order.", "The formation energy is relative to hcp Sc (ferromagnetic in r²SCAN, unlike the real metal; the moments lower that metal by about 40 meV per Sc atom), ferromagnetic fcc Co (lower in r²SCAN than its usual form) and α-Ga.", "Our list of phases has no other structure of this formula, so none was compared.", "r²SCAN puts the magnetic metals Cr, Fe and Co too low in energy beside many of their compounds, so one that has been made can seem unstable, most of all where that element is among its competing phases. In our tests, the formation energies of CoSb, Co₂P, Zr₂Co, HfCo₂, FeGe, FeSi and Cr₃Si lay about 0.1 to 0.2 eV per atom above measured ones, but those of Pt's alloys with Cr or Fe (CrPt₃, FePt, FePt₃ and Fe₃Pt) lay about as far below.", "r²SCAN can give a metal moments that are too large, or that the real one lacks, and can choose the wrong order."], "caution": "Some of these results are doubtful; see the notes after them.", "values": {"formation_energy_eV_per_atom": -0.358, "energy_above_hull_meV_per_atom": 54, "cohesive_energy_eV_per_atom": 4.3, "band_gap_eV": 0.0, "states_at_fermi_level_per_eV_per_atom": 0.29, "unenhanced_sommerfeld_coefficient_mJ_per_K2_per_mol_of_atoms": 0.69, "density_g_per_cm3": 7.12, "volume_Å3_per_atom": 13.86, "magnetic_order": "antiferromagnetic", "kind_of_order_is_decided_in_this_method": true, "net_moment_μB_per_formula_unit": 0.0, "dimensions_of_bonding": 3, "is_polar": false, "nearest_neighbours_Å": {"Co–Co": 2.38, "Co–Ga": 2.41, "Sc–Co": 2.54}, "neighbours": {"Sc": "7 Co at 2.54 to 2.69 Å and 7 Ga at 2.86 to 3.04 Å", "Co1": "1 Co at 2.38 Å, 5 Ga at 2.51 to 2.77 Å and 3 Sc (1 at 2.68 and 2 at 2.69 Å)", "Co2": "4 Ga (1 at 2.41, 1 at 2.60 and 2 at 2.61 Å), 4 Sc (1 at 2.54, 2 at 2.62 and 1 at 2.63 Å) and 4 Co (1 at 2.94, 2 at 3.01 and 1 at 3.07 Å)", "Ga1": "8 Co (2 at 2.60, 4 at 2.61 and 2 at 2.76 Å) and 6 Sc (2 at 2.94 and 4 at 3.04 Å)", "Ga2": "5 Co at 2.41 to 2.77 Å, 3 Ga (2 at 2.69 and 1 at 3.13 Å) and 4 Sc (1 at 2.86, 1 at 2.93 and 2 at 2.94 Å)"}, "lowest_mixture_of_other_formulas": [{"formula": "Sc3CoGa5", "space_group": "P-62m", "share_of_atoms": 0.571, "formation_energy_eV_per_atom": -0.651, "structure_is_by_analogy": true}, {"formula": "Co", "share_of_atoms": 0.333}, {"formula": "Sc2Co3Ga", "space_group": "P6_3/mmc", "share_of_atoms": 0.095, "formation_energy_eV_per_atom": -0.416, "structure_is_from": "OQMD"}], "energy_above_that_mixture_meV_per_atom": 54}, "structure": {"cell": {"a": 7.339, "b": 4.326, "c": 7.877, "beta": 86}, "sites": [["Sc", "4i", 0.3424, 0, 0.7828], ["Co", "4i", -0.0164, 0, 0.3506], ["Co", "4i", 0.3276, 0, 0.1064], ["Ga", "2a", 0, 0, 0], ["Ga", "4i", 0.3141, 0, 0.4135]], "relaxed_in": "r²SCAN", "before_relaxation": {"source": "a calculated one from the Alexandria database", "space_group": "C2/m", "cell": {"a": 7.52, "b": 4.224, "c": 7.894, "beta": 93.16}, "sites": [["Sc", "4i", 0.3226, 0, 0.7827], ["Co", "4i", 0.0214, 0, 0.3548], ["Co", "4i", 0.341, 0, 0.1044], ["Ga", "2a", 0, 0, 0], ["Ga", "4i", 0.3482, 0, 0.4144]]}}, "notes_on_the_results": {"notes": ["Against the structure on which the magnetic orders were first compared, the lowest one's relaxation strains the crystal by up to 3.5% and shifts atoms by up to 0.12 Å.", "It has no gap, as the valence and conduction bands overlap, by at least 0.68 eV."]}, "run_times": {"relaxation_and_ground_state": ["The learned potential PET-OMat, first guess at the structure, which DFT may not use (9 atoms): 7 s on 4 vCPUs (AMD EPYC).", "r²SCAN single point, 2 runs (9 atoms): 14 s (80 k-points, spin-polarised) and 20 s (288 k-points, light settings) on 4 vCPUs (Intel Xeon).", "r²SCAN single point, 30 runs (spin-polarised): from 6 s (18 atoms, 144 k-points, light settings) to 47 s (18 atoms, 192 k-points, light settings) on 16 vCPUs, summing to 8.6 min.", "r²SCAN relaxation, 8 runs (spin-polarised): from 29 s (9 atoms, 324 k-points, 6 steps) to 2.4 min (18 atoms, 160 k-points, 8 steps) on 16 vCPUs, summing to 8.2 min.", "r²SCAN single point with band energies, 4 runs (18 atoms, 384 k-points, spin-polarised): from 61 s (bands at 235 k-points) to 80 s (bands at 67 k-points) on 16 vCPUs, summing to 4.6 min.", "Together these used 5.7 vCPU-hours."]}}